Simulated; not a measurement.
{"formula": "Pt2IrSe6", "space_group": "C2/m", "property": "Mössbauer parameters", "of": {"nucleus": "193Ir"}, "method": {"name": "r²SCAN+rVV10", "program": "dft", "known_error": "These runs use's own PAW data, which differ from the ground state's."}, "notes": ["Spin–orbit coupling is left out, which can move the gradients at and beside Pt and Ir. In our tests it moved some heavy elements' by next to nothing, and Bi's in Bi₂Se₃ by over half."], "values": {"sites": {"Ir": {"isomer_shift_mm_per_s": -0.44, "quadrupole_splitting_mm_per_s": 2.14, "Vzz_1e21_V_per_m2": 13.6, "asymmetry": 0.39, "Vzz_axis": "at 66° to its shortest bond (to Se)"}}}, "structure": {"cell": {"a": 15.522, "b": 3.688, "c": 6.925, "beta": 98.47}, "sites": [["Pt", "4i", 0.3337, 0, 0.6656], ["Ir", "2a", 0, 0, 0], ["Se", "4i", 0.161, 0, 0.0881], ["Se", "4i", 0.1702, 0, 0.5804], ["Se", "4i", 0.4956, 0, 0.7568]], "relaxed_in": "r²SCAN+rVV10", "starting_structure": "a calculated one from the Alexandria database"}, "ground_state": {"method": "r²SCAN+rVV10", "program": "dft", "energy_above_hull_meV_per_atom": 53, "magnetic_order": "none"}, "notes_on_the_results": {"notes": ["The parameters are for atoms at rest. Velocities are for the γ ray of 73 keV. The splitting has the sign of eQVzz, for the ground level's tabulated quadrupole moment Q of +751 mb (Stone, IAEA, INDC(NDS)-0833, 2021).", "By Löwdin's projections in the DFT code, Ir's d orbitals hold 7.88 electrons, and dxy + dx²−y² − (dxz + dyz)/2 − dz² is +0.04, with z along the axis of Vzz. These counts move charge from anions to cations, so they compare only between sites with like neighbours, and to about 0.03 electron. A positive imbalance makes Vzz more positive, but uneven p orbitals, which aren't counted, often outweigh it.", "The isomer shift is against Ir metal, from the density at the nucleus by a straight line that is fitted to the measured shifts of 7 sites. So few sites make the known error itself unsure, and five of them are complex ions, which we calculated in salts of our own choice."]}, "run_times": {"this_property": ["r²SCAN+rVV10 single point with electric field gradients (9 atoms, 2,304 k-points): 82 s on 16 vCPUs (Intel Xeon).", "r²SCAN+rVV10 single point with electric field gradients on a coarser k-mesh as a check (9 atoms, 972 k-points): 2.1 min on 4 vCPUs (Intel Xeon).", "r²SCAN+rVV10 single point (9 atoms, 480 k-points): 23 s on 16 vCPUs (AMD EPYC).", "Together these used 36 vCPU-minutes."]}}